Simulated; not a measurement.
{"formula": "Ba2SrIrO6", "space_group": "Fm-3m", "property": "magnetic ordering temperature, exchange couplings and magnons", "method": {"name": "r²SCAN linear response, with a classical Monte Carlo", "program": "The DFT code and UppASD 6.0.2"}, "notes": ["These values belong to the calculated collinear order, which may well not be the real one, and another order would have others.", "The spins are turned slightly, with all the electrons free to relax, and the energy is mapped on E = −Σ J e·e over pairs of unit vectors, so a positive J favours parallel spins.", "The model leaves out anisotropy, which can hold a collinear order against a small gain.", "The Curie–Weiss temperature is much rougher than an ordering temperature, and can have the wrong sign where couplings compete.", "A coupling's neighbours are the number of such pairs that an atom of its first site has, on average.", "With the same couplings, quantum spins S would have mean-field and Curie–Weiss temperatures (S + 1)/S times as large as these classical ones.", "The values leave out spin–orbit coupling.", "The remaining notes are on the crystal's structure and ground state.", "A real form can lie above another if it is made at high pressure or temperature. DFT can also misrank two forms, as r²SCAN puts rutile above anatase, and hcp Co above bcc.", "The magnetic orders were compared without spin–orbit coupling, which is strong on Ir, and can change which is lowest.", "r²SCAN can choose the wrong magnetic order, or give one to a crystal that really has none."], "caution": "Some of these results are doubtful; see the notes after them.", "values": {"neel_temperature_K": null, "mean_field_temperature_K": null, "curie_weiss_temperature_K": -279, "model_keeps_the_order": false, "magnon_bandwidth_meV": null, "mean_spins_with_what_they_induce_μB": {"Ir": 2.87}, "chief_couplings": [{"pair": "Ir–Ir", "distance_Å": 6.06, "neighbours": 4, "spins": "parallel", "J_meV": -7.84}, {"pair": "Ir–Ir", "distance_Å": 6.06, "neighbours": 8, "spins": "opposed", "J_meV": -5.41}, {"pair": "Ir–Ir", "distance_Å": 8.57, "neighbours": 6, "spins": "parallel", "J_meV": 0.5}, {"pair": "Ir–Ir", "distance_Å": 10.49, "neighbours": 16, "spins": "opposed", "J_meV": -0.03}, {"pair": "Ir–Ir", "distance_Å": 10.49, "neighbours": 8, "spins": "parallel", "J_meV": 0.0}]}, "structure": {"cell": {"a": 8.567}, "sites": [["Ba", "8c", 0.25, 0.25, 0.25], ["Sr", "4a", 0, 0, 0], ["Ir", "4b", 0.5, 0.5, 0.5], ["O", "24e", 0.2758, 0, 0]], "relaxed_in": "r²SCAN", "starting_structure": "a measured one from the Crystallography Open Database"}, "ground_state": {"method": "r²SCAN", "program": "dft", "energy_above_hull_meV_per_atom": 10, "magnetic_order": "antiferromagnetic", "kind_of_order_is_decided_in_this_method": null}, "notes_on_the_results": {"notes": ["In this calculation it is an insulator. The moment on O (0.19 μB) counts as induced, and not as a spin. Induced moments are by Hirshfeld's partitioning.", "All of one atom's couplings add up to: Ir +15.0 meV. In such a sum each counts as positive where it favours this order. The model fades them out between 7 and 14 Å, and each sum is of the faded ones, though the chief couplings are given whole. Pairs that the crystal's symmetry relates have different couplings in this order, which no Heisenberg model on a rigid lattice would give. The couplings are therefore averaged, and then add up to: Ir +27.8 meV. In the model, parallel spins lie 50 meV per spin above this order, with the structure held.", "In the model this order is stable against every small turn, so no spiral, canting or other order lies lower. That is for the averaged couplings. With those that were calculated, a small turn lowers this order's energy markedly, so a canted state or another order may lie lower.", "In a classical Monte Carlo (UppASD) it orders at 46 K, against 107 K in mean field. Couplings that oppose this order cancel 47% of those that favour it. The Monte Carlo's figure is sensitive to errors in that share.", "Magnons, by UppASD's linear spin-wave theory without anisotropy: their band is 36 meV wide, and long waves travel at 23 km/s in the fastest direction. The long waves' speed in the slowest direction couldn't be settled.", "Since the couplings that were calculated leave this order far from stable, neither its ordering temperatures nor its magnons count as values.", "The response is on a k-mesh of 96 points, with a smearing of 0.05 eV.", "The remaining notes are on the crystal's structure and ground state.", "Whether the kind of order is decided isn't given, since it didn't pass our checks.", "The crystal's relaxation began in space group R-3m with 10 atoms in the primitive cell, and ended within 0.03 Å of the higher symmetry of space group Fm-3m.", "The crystal lies 10 meV per atom above another structure of this formula, one from our own calculations in space group C2/m.", "Without a U, the gap in r²SCAN of a compound with moments on an open d shell can be several times too narrow."]}, "run_times": {"this_property": ["r²SCAN single point (20 atoms, 60 k-points, spin-polarised, light settings): 11 s on 16 vCPUs (Intel Xeon).", "r²SCAN single point with exchange couplings (20 atoms, 96 k-points, spin-polarised): 86 s on 16 vCPUs (Intel Xeon).", "UppASD, classical Heisenberg Monte Carlo temperature scan with the model's ground state and spin waves (2 spins and 78 couplings per cell, supercells of some thousands of spins): 1.8 min on 2 vCPUs (Intel Xeon).", "Together these used 29 vCPU-minutes."]}}